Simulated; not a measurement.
{"formula": "PdCu4Zn5", "space_group": "P4/mmm", "property": "relaxed structure and formation energy", "method": {"name": "r²SCAN", "program": "dft", "known_error": "On alloys and other crystals with few anions or none in our tests, it missed measured formation enthalpies by 0.05 eV per atom and volumes by 1.5% on average. Its competing phases and elements may have used any of our builds. Put on one zero, their energies agreed within 0.13 meV per atom in nine of ten, but about one magnetic run in fifty ended in another state."}, "notes": ["A learned potential took the relaxation's first steps, and DFT finished it. No distortion of lower symmetry was looked for, except any that an order of spins or orbitals brings, so the crystal may be unstable against one.", "The hull is built from a list of measured and predicted phases of these elements, in the same method. Most of those were relaxed by a learned potential and then loosely by DFT, which in a few left the potential's cell as it was.", "In our tests the cohesive energies of 22 transition metals missed by 0.4 eV per atom on average, and a compound carries its elements' errors in proportion.", "The states at the Fermi level are averaged over about 0.1 eV.", "A label such as Cu1 counts that element's sites, in the structure's order.", "The formation energy is relative to fcc Pd (ferromagnetic in r²SCAN, unlike the real metal; the moments lower that metal by about 10 meV per Pd atom), fcc Cu and hcp Zn.", "Our list of phases has no other structure of this formula, so none was compared."], "structure": {"cell": {"a": 2.949, "c": 14.679}, "sites": [["Pd", "1a", 0, 0, 0], ["Cu", "2g", 0, 0, 0.2068], ["Cu", "2g", 0, 0, 0.4021], ["Zn", "1d", 0.5, 0.5, 0.5], ["Zn", "2h", 0.5, 0.5, 0.108], ["Zn", "2h", 0.5, 0.5, 0.304]], "relaxed_in": "r²SCAN", "before_relaxation": {"source": "a calculated one from the Alexandria database", "space_group": "P4/mmm", "cell": {"a": 2.994, "c": 14.884}, "sites": [["Pd", "1a", 0, 0, 0], ["Cu", "2g", 0, 0, 0.2064], ["Cu", "2g", 0, 0, 0.4023], ["Zn", "1d", 0.5, 0.5, 0.5], ["Zn", "2h", 0.5, 0.5, 0.1075], ["Zn", "2h", 0.5, 0.5, 0.3043]]}}, "values": {"formation_energy_eV_per_atom": -0.195, "energy_above_hull_meV_per_atom": 12, "cohesive_energy_eV_per_atom": 2.9, "band_gap_eV": 0.0, "states_at_fermi_level_per_eV_per_atom": 0.28, "unenhanced_sommerfeld_coefficient_mJ_per_K2_per_mol_of_atoms": 0.65, "density_g_per_cm3": 8.95, "volume_Å3_per_atom": 12.76, "magnetic_order": "none", "dimensions_of_bonding": 3, "is_polar": false, "nearest_neighbours_Å": {"Cu–Zn": 2.53, "Pd–Zn": 2.62}, "neighbours": {"Pd": "8 Zn at 2.62 Å, 4 Pd at 2.95 Å and 2 Cu at 3.04 Å", "Cu1": "8 Zn (4 at 2.53 and 4 at 2.54 Å), 5 Cu (1 at 2.87 and 4 at 2.95 Å) and 1 Pd at 3.04 Å", "Cu2": "8 Zn at 2.53 Å and 6 Cu (1 at 2.87, 1 at 2.88 and 4 at 2.95 Å)", "Zn1": "8 Cu at 2.53 Å and 6 Zn (2 at 2.88 and 4 at 2.95 Å)", "Zn2": "4 Cu at 2.54 Å, 4 Pd at 2.62 Å and 5 Zn (1 at 2.88 and 4 at 2.95 Å)", "Zn3": "8 Cu at 2.53 Å and 6 Zn (2 at 2.88 and 4 at 2.95 Å)"}, "lowest_mixture_of_other_formulas": [{"formula": "Cu5Zn8", "space_group": "I-43m", "share_of_atoms": 0.547, "formation_energy_eV_per_atom": -0.126, "structure_is_from": "the Materials Project"}, {"formula": "Cu3Zn", "space_group": "Pm-3m", "share_of_atoms": 0.253, "formation_energy_eV_per_atom": -0.076, "structure_is_by_analogy": true}, {"formula": "PdZn", "space_group": "P4/mmm", "share_of_atoms": 0.2, "formation_energy_eV_per_atom": -0.596, "structure_is_from": "the Materials Project"}], "energy_above_that_mixture_meV_per_atom": 12}, "notes_on_the_results": {"notes": ["The relaxed crystal is itself among the listed phases, one from Alexandria.", "No lower state came from starting with parallel or opposed spins."]}, "run_times": {"relaxation_and_ground_state": ["The learned potential PET-MAD, first guess at the structure, which DFT may not use (10 atoms): 18 s on 4 vCPUs (AMD EPYC).", "r²SCAN single point, 9 runs: from 8 s (10 atoms, 64 k-points, spin-polarised) to 41 s (20 atoms, 144 k-points, spin-polarised, light settings) on 4 vCPUs (Intel Xeon), summing to 3.4 min.", "r²SCAN single point (20 atoms, 144 k-points, spin-polarised, light settings): 9 s on 16 vCPUs (AMD EPYC).", "r²SCAN relaxation (10 atoms, 324 k-points, 5 steps): 25 s on 4 vCPUs (Intel Xeon).", "r²SCAN single point with band energies (10 atoms, 507 k-points, bands at 175 k-points): 6 s on 16 vCPUs (AMD EPYC).", "Together these used 20 vCPU-minutes."]}}